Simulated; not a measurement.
{"formula": "BaAu2Se2", "space_group": "I4_1/amd", "property": "refractive index and optical absorption", "method": {"name": "r²SCAN+rVV10 by independent particles, moved to HSE06's gap, without excitons, local fields, phonons or spin–orbit coupling", "program": "dft", "known_error": "In our tests on 54 crystals with direct gaps over 1.2 eV, it missed the refractive index measured below the gap by 3% on average, while Abbe numbers were about a quarter too high, and absorption near the edge was often only half the measured."}, "notes": ["If p, d or f levels of Au form a band edge, spin–orbit coupling mixes them, which can brighten a weak or forbidden transition, though not one that parity forbids, and can shrink the spread between polarisations.", "The onsets share the error of HSE06's gap. In our tests on 150 semiconductors to which it gave 1 to 4 eV, HSE06 missed the measured gap by 0.3 eV on average, and was up to about 1 eV too narrow in ionic ones.", "Coordinates of k are in the reciprocal axes of the conventional cell.", "The remaining notes are on the crystal's structure and ground state.", "The gap in r²SCAN+rVV10 is typically 20 to 30% too narrow, by our tests."], "caution": "Some of these results are doubtful; see the notes after them.", "structure": {"origin_choice": 2, "cell": {"a": 6.562, "c": 13.436}, "sites": [["Ba", "4a", 0, 0.75, 0.125], ["Au", "8d", 0, 0, 0.5], ["Se", "8e", 0, 0.25, 0.1169]], "relaxed_in": "r²SCAN+rVV10", "starting_structure": "a calculated one, made by putting other elements into a structure from the Materials Project or the Crystallography Open Database and relaxing it with the learned potential PET-OMat"}, "values": {"refractive_index_at_long_wavelengths": 2.52, "electronic_permittivity": 6.37, "refractive_index_at_589_nm": 2.74, "refractive_index_at_589_nm_by_polarisation": {"across c": 2.67, "along c": 2.88}, "birefringence_at_long_wavelengths": 0.127, "birefringence_at_589_nm": 0.215, "abbe_number": null, "onset_of_direct_absorption_at_1_per_μm_eV": 2.29, "onset_above_band_gap_eV": 0.05, "onset_of_direct_absorption_at_10_per_μm_eV": 3.32, "direct_absorption_at_589_nm_per_μm": 0, "efficiency_of_an_ideal_solar_cell_0.5_μm_thick_by_direct_absorption_percent": 15.3}, "ground_state": {"method": "r²SCAN+rVV10", "program": "dft", "energy_above_hull_meV_per_atom": 22, "magnetic_order": "none"}, "notes_on_the_results": {"notes": ["Every transition is moved up by 0.61 eV, which makes the least direct gap 2.23 eV, as in HSE06. That is also its band gap.", "The transition across r²SCAN+rVV10's least direct gap, at the zone-boundary point k = (0, 0, 1), is weak: its Kane energy 2|p|²/m is 0.79 eV, as a mean over polarisations (0.00 across c and 2.4 along c). Several states lie at each end, and the Kane energy is summed over those at one end. The first transition at that point whose mean Kane energy is 1 eV or more lies 1.43 eV higher.", "Some polarisation reaches 1 per μm at 2.24 eV, and at 2.75 eV all of them do, a spread of 0.51 eV. By axis, it is first reached at 2.75 eV across c and 2.24 eV along c.", "Up to 9 eV, the mean ε₂, smoothed, has a peak of 11 at 4.5 eV.", "The mean index rises by 0.1775 from 656 to 486 nm, for an Abbe number of 9.8, which doesn't count, since the crystal absorbs at or near those wavelengths.", "Sunlight (AM1.5G) offers 10.1 mA/cm² above the band gap of 2.23 eV, of which a film 500 nm thick on a mirror, with no reflection at its front, absorbs 8.6. With only the radiative loss of a perfect absorber with that gap, a film's efficiency would be 15.3%.", "Spin–orbit coupling, which is left out, narrows the least direct gap by 0.08 eV, and may move the onsets by as much."]}, "run_times": {"this_property": ["HSE06 single point with band energies (10 atoms, 32 k-points, bands at 1 k-point): 23 s on 16 vCPUs (AMD EPYC).", "r²SCAN+rVV10 single point with independent-particle optics, 2 runs (10 atoms, 75 k-points): 28 s (1 k-point for the optics, 29 empty bands) and 3.5 min (62 empty bands) on 4 vCPUs (AMD EPYC).", "Together these used 22 vCPU-minutes."]}}